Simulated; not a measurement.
{"formula": "Sr4SCl6", "space_group": "P4_2/nmc", "property": "Bader charges", "method": {"name": "r²SCAN+rVV10, with Bader's analysis of the density", "program": "our DFT code", "known_error": "In our tests on over 100 crystals, our DFT code's and VASP's mean charges of an element differed by 0.01 e in the median, and by about 0.3 e at most, in perchlorates, where our DFT code's match a calculation with all the electrons."}, "notes": ["A Bader charge is not an oxidation state: in a salt it's usually smaller, and in an alloy it also counts how the atoms share the space.", "Our own script averages the atoms' charges, and gives any maximum of the density on a bond between two like atoms of a non-metal or metalloid to those atoms.", "The remaining notes are on the crystal's structure and ground state.", "The gap of a halide in r²SCAN+rVV10 is typically 25 to 35% too narrow, by our tests."], "values": {"mean_charges_e": {"Sr": 1.62, "S": -1.49, "Cl": -0.83}, "mean_basin_volumes_Å3": {"Sr": 19.1, "S": 43.9, "Cl": 33.7}}, "structure": {"origin_choice": 2, "cell": {"a": 9.701, "c": 6.954}, "sites": [["Sr", "8g", 0.25, 0.0068, 0.0543], ["S", "2a", 0.75, 0.25, 0.75], ["Cl", "4d", 0.25, 0.25, 0.3091], ["Cl", "8f", 0.5368, 0.4632, 0.25]], "relaxed_in": "r²SCAN+rVV10", "starting_structure": "a calculated one from the Alexandria database"}, "ground_state": {"method": "r²SCAN+rVV10", "program": "our DFT code", "energy_above_hull_meV_per_atom": 51, "magnetic_order": "none"}, "run_times": {"this_property": ["Our DFT code, r²SCAN+rVV10 single point with Bader charges (22 atoms, 72 k-points): 14 s on 16 vCPUs (Intel Xeon)."]}}